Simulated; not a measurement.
{"formula": "Y5Rh4Ga", "space_group": "P4/mmm", "property": "electric field gradients and quadrupole couplings", "method": {"name": "r²SCAN", "program": "dft", "known_error": "In our tests on 74 crystals, 83 quadrupole couplings of various elements lay typically 10% from the measured ones, and within 25% four times in five, though small ones can be far off."}, "notes": ["The gradients are for atoms at rest. Vzz is the tensor's principal value of largest size. A coupling is the size of eQVzz/h, for the isotope's tabulated quadrupole moment Q (Stone, IAEA, INDC(NDS)-0833, 2021). A site's number counts its element's sites in the structure's order."], "caution": "Some of these results are doubtful; see the notes after them.", "structure": {"cell": {"a": 3.449, "c": 17.249}, "sites": [["Y", "1a", 0, 0, 0], ["Y", "2g", 0, 0, 0.196], ["Y", "2g", 0, 0, 0.3913], ["Rh", "2h", 0.5, 0.5, 0.0982], ["Rh", "2h", 0.5, 0.5, 0.2954], ["Ga", "1d", 0.5, 0.5, 0.5]], "relaxed_in": "r²SCAN", "starting_structure": "a calculated one from the Alexandria database"}, "values": {"sites": {"Y1": {"Vzz_1e21_V_per_m2": 1.17, "asymmetry": 0.0}, "Y2": {"Vzz_1e21_V_per_m2": 0.84, "asymmetry": 0.0}, "Y3": {"Vzz_1e21_V_per_m2": -0.09, "asymmetry": 0.0}, "Rh1": {"Vzz_1e21_V_per_m2": -1.7, "asymmetry": 0.0}, "Rh2": {"Vzz_1e21_V_per_m2": -1.16, "asymmetry": 0.0}, "Ga": {"Vzz_1e21_V_per_m2": -0.56, "asymmetry": 0.0, "Vzz_axis": "along c", "isotope": "69Ga", "quadrupole_coupling_size_MHz": 2.33, "highest_NQR_line_MHz": 1.16}}}, "ground_state": {"method": "r²SCAN", "program": "dft", "energy_above_hull_meV_per_atom": 25, "magnetic_order": "none"}, "notes_on_the_results": {"notes": ["At Ga, a coarser mesh of k-points changes the gradient by 6%.", "By Löwdin's projections, Ga's p orbital along the axis of Vzz holds 0.87 electrons, and the two across it 0.77 each on average. These counts move charge from anions to cations, so they compare only between sites with like neighbours, and to about 0.03 electron. In our tests an imbalance of under 0.2 electron followed the gradient poorly.", "At Y1, Y2, Y3, Rh1 and Rh2, a coarser mesh of k-points may change the gradient by up to a quarter, or by 0.04 × 10²¹ V/m² where it is small."]}, "run_times": {"this_property": ["r²SCAN single point with electric field gradients (10 atoms, 1,944 k-points): 16 s on 16 vCPUs (AMD EPYC).", "r²SCAN single point with electric field gradients (10 atoms, 900 k-points): 31 s on 4 vCPUs (AMD EPYC).", "r²SCAN single point (10 atoms, 392 k-points): 33 s on 4 vCPUs (AMD EPYC).", "Together these used 8.5 vCPU-minutes."]}}